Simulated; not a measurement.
{"property": "core-level binding energies and their shifts (XPS)", "surface": "hydroxylated MgO(111), with 13.1 bridging OH per nm²", "species": "HCl (hydrogen chloride), after a reaction on the surface. It is split into Cl (with no bond to the surface) and H (bonded to the surface's O). Within the adsorbate 1 Cl–H bond opened.", "structure_from": "r²SCAN+rVV10 in our DFT code relaxed it, after a search with a learned potential. That search was for the whole adsorbate and met this product on the way, so other products may lie lower, and the barrier to it wasn't calculated. In that functional it lies at -1.10 eV from the clean slab and the free adsorbate.", "series": ["Core levels of the products of the adsorption of the hydrides of Si, P, S and Cl on hydroxylated MgO(111), with 13.1 bridging OH per nm², changing the element", "Core levels of the products of the adsorption of the hydrogen halides on hydroxylated MgO(111), with 13.1 bridging OH per nm², changing the halogen", "Core levels of the products of the adsorption of HCl on hydroxylated crystalline oxides, changing the oxide"], "slab": "The slab was cut from the bulk crystal, with 3 layers of Mg, of which the lowest is held. Both its outer planes are of OH. Here its cell has 25 H, 48 O, 36 Mg and Cl in all, on 0.91 nm², which makes 1.09 of the added species per nm².", "definition": "A binding energy is the energy that takes one electron out of that atom's core shell, with the other electrons relaxed and the nuclei held, as in the main line of an X-ray photoelectron spectrum (XPS). It counts from the clean face's vacuum level, with the substrate's own lines held where they are on the clean face, as spectra are aligned in practice. A measured spectrum counts from the sample's Fermi level, and so lies several eV lower, so it's the distances between the lines here, the substrate's included, that compare with one. A shift is this line less the other, so that a positive one is a higher binding energy. Its initial-state part is the change in the depth of the shell's Kohn–Sham level without a hole, and its final-state part is the rest, which is negative where the hole is better screened. Satellites, multiplets and vibrations are left out.", "method": "Plane-wave PAW DFT in VASP 6.6.1, in r²SCAN, HSE06 and PBEsol, all on that one structure, with a cutoff of 450 eV, real-space projectors, Gaussian smearing of 0.05 eV, the Γ point, and the Coulomb kernel cut off across the vacuum. The PAW files are H, O, Mg_GW and Cl_GW. Each energy is the difference of two self-consistent total energies, with and without the hole (ΔSCF). The hole is spherical and has no spin, and the rest of the core is frozen. The runs have no spin. The electron leaves the slab. Our own classical correction turns the thin slab, with a hole in every cell, into a thick solid with one hole. It treats the hole as a charge in a layered dielectric (after Komsa and Pasquarello, Phys. Rev. Lett. 110, 095505, 2013), whose permittivity is the slab's own answer to a field in r²SCAN. With a hole the bands' fillings are held, with few or no empty bands, so VASP's warnings of too few bands and of their order are expected. The energy is minimised until a step gains under 3 meV, or for at most 16 steps (twice, if those still gain over 30), in PBEsol from the ground state's orbitals, and then in each other functional from the last one's. That aims at the state which grows out of the ground state, though where the hole pulls an empty level down, electrons can drift into it. Charges are Bader's, from critic2, and count the hole's own. They're only a rough guide to a shift, since a hole makes its atom's basin swell, and the border between two atoms of one element moves easily. So a species' gain of Bader electrons overstates what the hole draws from the slab, most of all where its atom is bonded to the surface. A bond here is a distance within about 0.4 Å of the sum of two covalent radii.", "scale": "The calculation gives only differences, so each functional is made to match one measured line of each element, which no shift depends on: Cl 2p3/2 at 207.39 eV in HCl gas (as given by Beach, 1985); O 1s at 539.9 eV in H2O gas (as given by Ozaki et al., 2016); Mg 2p3/2 at 49.5 eV from the Fermi level in magnesium (as given by the X-Ray Data Booklet), with HSE06 made to match r²SCAN on MgCp2 gas instead. ", "known_errors": "Our lab check was on OH, water and small molecules on oxides, half of them on TiO₂. r²SCAN missed 14 measured shifts between two lines of one element in one sample by 0.30 eV on average, or 11% of their mean size (HSE06 by 0.31 eV and PBEsol by 0.29 eV), and by 1.1 at most, and had the right sign in 14 of the 14 of 0.2 eV or more. It missed 4 distances between lines of unlike elements by 0.34 eV on average, or 0.16% (HSE06 by 0.26 eV and PBEsol by 0.53 eV), and by 0.5 at most. That met our own marks. It had no case like this one, with such a species on this sort of substrate, so these values' errors may be larger. The scale of Mg is set in a metallic crystal, and carries over to other materials less well. On such scales r²SCAN's binding energies of gases were off from measurements by -0.1 to +0.1 eV for Sn, -1.2 to -0.3 eV for Ti, -1.1 to -0.3 eV for Cr, +0.3 to +0.4 eV for Fe and +0.2 to +0.9 eV for Co (at most 0.3%), and no other element was tested. A distance between such a line and another element's has that error too, and shifts between like compounds should be surer. On the molecules by which we chose the PAW files, r²SCAN's shifts differed on average from those of all-electron PySCF, whose whole core relaxes, by 0.09 eV for Cl (3%; 7 molecules; 0.03 eV in the final-state part alone), 0.03 eV for O (2%; 8 molecules; 0.05 eV in the final-state part alone) and 0.29 eV for Mg (12%; 4 molecules; 0.07 eV in the final-state part alone). In tests on a few insulators and semiconductors, a line moved by 0.03 eV on average and 0.16 at most with the holes twice as far apart, at the same coverage (21 holes, in PBEsol); by 0.03 eV on average and 0.10 at most with a thicker slab (9 holes, in PBEsol); by 0.01 eV on average and 0.08 at most with a finer k-mesh (15 holes, in PBEsol); by 0.03 eV on average and 0.13 at most with a cutoff of 600 eV and exact projectors (9 holes, in r²SCAN). Between our thin slabs of one compound, the distance of the substrate's own lines from each other varies by up to about 0.4 eV (0.7 in SrTiO₃). No shift of a surface species from a free molecule was checked against measurements, and such a one also has the error of the face's vacuum level. The lines are for this coverage, and include the field of the species in the other cells. In three PBEsol tests outside metals, a quarter of the coverage moved a line by 0.14 to 0.37 eV, or 14 to 27% of the species' change to the vacuum level. A line also depends on its structure: bonds 0.02 Å shorter moved one molecule's Hf 4f by 0.22 eV.", "substrate": {"about": "Its own lines are of a hole on one atom near the clean slab's middle, which is only 3 Å under its outermost atoms, moved by their initial-state shifts to the mean of that element's atoms there.", "binding_energy_eV": {"Mg 2p3/2": {"r²SCAN": 51.51, "HSE06": 51.55, "PBEsol": 51.35}, "O 1s": {"r²SCAN": 532.23, "HSE06": 532.09, "PBEsol": 532.36}}, "electronic_permittivity_in_the_slab's_middle_in_r²SCAN": 2.9, "change_of_the_vacuum_level_from_the_clean_face's_in_r²SCAN_eV": 2.34}, "lines": [{"line": "Cl 2p3/2", "atom": "Cl1", "which_is": "Cl (which has no bond to the surface)", "atoms_like_it_with_itself": 1, "hydrogen_bonds": ["accepted from O, 2.29 Å from the H", "accepted from O, 2.31 Å from the H", "accepted from O, 1.80 Å from the H"], "height_over_the_clean_face's_outermost_heavy_atom_ang": 2.6, "binding_energy_eV": {"r²SCAN": 200.45, "HSE06": 200.35, "PBEsol": 200.57}, "shifts": [{"from": "free HCl's Cl bonded to H", "eV": {"r²SCAN": -6.94, "HSE06": -7.04, "PBEsol": -6.82}, "initial-state_part_in_r²SCAN_eV": -4.83, "final-state_part_in_r²SCAN_eV": -2.11}], "in_r²SCAN": {"bader_charge_without_and_with_the_hole_e": [-0.77, 0.05], "species'_gain_of_bader_electrons_with_the_hole": 0.18, "correction_for_the_hole's_images_already_included_eV": 3.5}}, {"line": "O 1s", "atom": "O2", "which_is": "surface O bonded to 2 H and 3 Mg", "atoms_like_it_with_itself": 1, "bond_lengths_ang": {"H": [0.98, 1.05], "Mg": [2.17, 2.18, 2.36]}, "hydrogen_bonds": ["donated to O, 2.14 Å from the H", "donated to O, 2.15 Å from the H", "donated to Cl, 1.80 Å from the H"], "height_over_the_clean_face's_outermost_heavy_atom_ang": 0.2, "binding_energy_eV": {"r²SCAN": 536.07, "HSE06": 535.96, "PBEsol": 535.94}, "shifts": [{"from": "the substrate's own line", "eV": {"r²SCAN": 3.84, "HSE06": 3.88, "PBEsol": 3.58}, "initial-state_part_in_r²SCAN_eV": 3.06, "final-state_part_in_r²SCAN_eV": 0.78}], "in_r²SCAN": {"bader_charge_without_and_with_the_hole_e": [-1.44, -0.91], "correction_for_the_hole's_images_already_included_eV": 3.17}}], "agreement_of_the_functionals": {"shifts_whose_sign_they_agree_on": 2, "shifts_whose_sign_they_disagree_on": 0, "their_mean_span": "0.26 eV, or 5% of the shifts' mean size"}, "clean_face's_top_atoms'_binding_energies_in_r²SCAN_eV": ["O bonded to H and 3 Mg, 0.0 Å deep: 534.41", "O bonded to 6 Mg, 2.3 Å deep: 532.23"], "structure": {"about": "In Å, with z along the outward normal. The atoms with lines are numbered, and the rest of the species and the slab's nearest atoms follow.", "cell_ang": [[10.276, 0.0, 0.0], [-5.138, 8.899, 0.0], [0.0, 0.0, 21.0]], "atoms": ["Cl1 0.00 0.00 0.00", "O2 -0.80 -1.41 -2.35", "H -1.25 -2.20 -1.99", "H -0.50 -0.88 -1.49", "Mg -2.49 -1.26 -3.70", "Mg 0.18 -2.80 -3.70", "H -0.60 1.45 -1.68", "H 1.58 0.18 -1.67", "Mg 0.15 0.23 -3.74", "O -0.73 -4.20 -2.57", "O -3.25 -2.75 -2.57", "O -1.58 -2.76 -4.83", "H 1.77 -2.67 -1.65", "H -3.17 0.19 -1.65", "O 1.84 -2.76 -2.60", "O -3.28 0.19 -2.60", "O -0.72 1.63 -2.62", "O 1.80 0.17 -2.62", "H -0.61 -4.39 -1.64", "H -3.47 -2.74 -1.64", "O -1.58 0.17 -4.87", "O 0.97 -1.29 -4.87", "Mg -2.45 -4.28 -3.62"]}, "run_times": ["the ground state of a slab in VASP, in PBEsol and then r²SCAN and then HSE06, with its answer to a field (110 atoms): 497 s on 16 vCPUs (AMD EPYC).", "a core hole of a slab in VASP, in PBEsol and then r²SCAN and then HSE06, 2 runs (110 atoms): 202 to 371 s each on 16 vCPUs (AMD EPYC, Intel Xeon)."]}